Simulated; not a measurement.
{"title": "the first reaction of F₂ near the Si–Si back bond of (*Si)₂(*SiF)SiF, on Si(100)-(2×1), with one F on each dimer atom (strained by -2%)", "sort": "an etchant's first reaction at a bond", "process": "chemical etching, by neutral molecules or atoms in a vacuum, with no ions, light or solvent", "equation": "the surface + F₂(g) → F (on a further Si46) + F (on its neighbour Si41 and the site's own Si49), with the surface's Si41–Si49 (the named bond) parted", "notation": "A star marks an atom that is bound to the rest of the solid, a dot a dangling bond, and (g) one molecule or atom in the gas.", "surface": "Si(100)-(2×1), with one F on each dimer atom. The slab was compressed by 2% along both directions of its plane, and its held atoms kept their heights.", "molecules": ["F₂, fluorine"], "method": {"slab": "The slab was cut from the bulk crystal, with 7 atomic layers and an H-capped back. The lowest 2 layers and their H are held. For this record DFT relaxed all but the 32 held atoms of the slab's 80 (Si₅₆H₁₆F₈), in a periodic cell of 10.65 by 10.65 Å at 90° (1.14 nm²) that is 27.5 Å high. The cell's sides and the held atoms' places were set beforehand, with our DFT code, another plane-wave PAW code.", "dft": "Plane-wave PAW DFT in VASP 6.6.1, with a cutoff of 500 eV, a 2×2 mesh of k-points shifted from Γ by 0.5 and 0.5 of a step, Gaussian smearing of 0.01 eV and a dipole correction. Each gas is one molecule in a box, at the same cutoff. The PAW datasets are VASP's F_GW_new, H_GW and Si, whose projectors are applied in real space on slabs. Structures were converged on r²SCAN+rVV10's own forces, to 0.03 eV/Å unless a doubt says otherwise, by our optimiser, in which a learned potential only chooses the next point. Each energy is then a single point from a fresh start, with its total moment held at a whole number. Where a closed shell on a slab had orbitals that polarise easily, or a narrow gap, a start with opposed moments was tried too, and a triplet if that won, if the gap was narrow or, in r²SCAN+rVV10, if one atom had filled and empty levels close together. A molecule with a small gap was tried at other total moments. Other methods began from r²SCAN+rVV10's moments, and on a slab kept an open shell's total. The lowest state is given, and that search can miss a lower one. The values in HSE06-D3(BJ), rev-vdW-DF2 and RPBE are such single points on r²SCAN+rVV10's structures, and not those methods' own minima or saddles. RPBE has no dispersion term, so can put a state that dispersion binds, as it does a large adsorbed molecule, far too high. Short launches in RPBE start each run, seed its spins, and print the charges of r²SCAN+rVV10's orbitals, which they then hold still. Their energies and forces, of which VASP can warn, aren't used. HSE06's exact exchange is on VASP's coarser grid (PRECFOCK = Fast), which by an estimate puts about 1% of such cases off by 0.02 to 0.05 eV, or over 10% of a small value.", "search": "Paths were searched with the potential PET-MAD (PET-MAD-S 1.6, learned from r²SCAN without spin), with D3(BJ) added. From 5 choices of reacting atoms it relaxed 98 poses with the bonds half made, tried to climb from 16 of them to saddles, and drove the bonds from 10 other starts, and found 10 paths, repeats included. The choices were of these sorts: end on; side on. 3 of the lowest paths were then tried in DFT. The record gives one that runs downhill from the gas if there is one, and otherwise the lowest, preferring those without side reactions. Each saddle has a negative curvature in DFT, and was followed down on both sides. A lower path, or another reaction altogether, may exist. Any barrier between the gas and the path's start wasn't searched for in DFT. Beside those counts, a second search from 40 new starts, with another learned potential, offered DFT no further path. Paths that begin after some other reaction were refused.", "zero_point_terms": "They are harmonic, from the vibrations of 7 atoms at and around the reacting bonds, with all the others held. DFT's are from central differences of 0.03 Å, which soften the turning of an X–H, so that a free H₂'s or HF's reads up to about 200i cm⁻¹. "}, "known_errors": ["Where 17 saddles from the same search were set against experiments, mostly for small molecules on silicon and metals, r²SCAN+rVV10's energy from the gas was off by 0.38 eV on average (70% of their mean size), and too low in 16. Against seven measured activation energies of eliminations from silanes, halodisilanes and germanes in the gas, r²SCAN+rVV10 with zero-point terms was off by 0.18 eV on average (8%), and missed our mark on the changes between like reactions (0.28 eV off, or about 100% of their mean size). On those molecules ωB97M-V (7%) and CCSD(T) (5%) met our marks. The highest step of one atom's removal didn't predict the measured activation energies of eight whole etches of Si and SiO₂, and missed our mark. Three of those, all by halogens or their atoms, had a stage for which no path to a stable product was found, and the other five were off by 0.8 eV on average (about 80%). These checks, and any counts of repeated searches, are from calculations in our DFT code, another code. The quickest 26 of 28 steps that were searched afresh in both codes had the same sort of outcome, though in one a search found only a part of the path. Their r²SCAN+rVV10 barriers and other energies differed by a mean 0.018 eV (under 2%), and by at most 0.05 eV but for two reaction energies (0.13 and 0.28 eV), whose searches probably found different products. The other 2 weren't compared.", "In a random 44 steps with a whole barrier, a harder search from another seed moved that by a mean 0.04 eV (3%), and lowered no highest saddle by over 0.05 eV, but in two it found only a barrier 0.3 or 0.5 eV (5 or 48%) higher. Of eight with a partial or stray path, it lowered one by 1.05 eV (75% of those barriers' mean). Of 11 with no barrier, it gave a saddle in one. ", "Energies are electronic ones, extrapolated to no smearing, with no zero-point, thermal or entropy terms and no spin–orbit coupling. They hold for this slab and coverage, and the slab's size wasn't varied for this case.", "Only this bond was searched, so the etchant may react more easily at another. "], "doubts": ["Some of these results are doubtful; see the notes after them."], "reacting_bonds": {"mechanism_searched": "A search for the cleavage of just this bond found no path from the whole etchant and surface. So this one asked only for one F–F bond's parting beside it, and the equation tells what followed.", "how_the_search_began": "end on", "bonds_to_break": ["F81–F82"], "pairs_that_the_search_drew_together": ["Si41–F81"]}, "outcome": "One saddle was found on the path.", "values": [{"quantity": "barrier", "definition": "The energy of the saddle less that of intermediate 1.", "eV": {"r²SCAN+rVV10": 0.0, "HSE06-D3(BJ)": 0.03, "rev-vdW-DF2": -0.02, "RPBE": -0.02}, "agreement": "The slab's 3 methods with dispersion lie on both sides of zero, and span 0.05 eV.", "zero_point_term_to_add_eV": {"r²SCAN+rVV10": -0.01}}, {"quantity": "saddle's energy from the gas", "definition": "The energy of the saddle less that of the reactants apart. It's negative where the saddle lies below the gas's level.", "eV": {"r²SCAN+rVV10": -0.22, "HSE06-D3(BJ)": 0.04, "rev-vdW-DF2": -0.18, "RPBE": 0.21}, "agreement": "The slab's 3 methods with dispersion disagree on the sign, and span 0.26 eV, or 118% of r²SCAN+rVV10's value. RPBE, without dispersion, has the opposite sign to r²SCAN+rVV10.", "zero_point_term_to_add_eV": {"r²SCAN+rVV10": -0.01}}, {"quantity": "reverse barrier", "definition": "The energy of the saddle less that of the path's end.", "eV": {"r²SCAN+rVV10": 5.55, "HSE06-D3(BJ)": 5.46, "rev-vdW-DF2": 5.32, "RPBE": 4.95}, "agreement": "The slab's 3 methods with dispersion span 0.23 eV, or 4% of r²SCAN+rVV10's value.", "zero_point_term_to_add_eV": {"r²SCAN+rVV10": -0.06}}, {"quantity": "largest rise", "definition": "Each method's own largest rise from one state to a later one, between the reactants and the products, among the states that it calculated. In r²SCAN+rVV10 it's from intermediate 1 to the saddle.", "eV": {"r²SCAN+rVV10": 0.0, "HSE06-D3(BJ)": 0.04, "rev-vdW-DF2": 0.0, "RPBE": 0.23}, "agreement": "The slab's 3 methods with dispersion span 0.04 eV.", "zero_point_term_to_add_eV": {"r²SCAN+rVV10": -0.01}}, {"quantity": "adsorption energy", "definition": "The energy of intermediate 1 less that of the reactants apart. It's negative where the gas binds, before it reacts. Only places near the reacting sites were searched.", "eV": {"r²SCAN+rVV10": -0.22, "HSE06-D3(BJ)": 0.0, "rev-vdW-DF2": -0.16, "RPBE": 0.23}, "agreement": "The slab's 3 methods with dispersion span 0.22 eV, or 100% of r²SCAN+rVV10's value. RPBE, without dispersion, has the opposite sign to r²SCAN+rVV10.", "zero_point_term_to_add_eV": {"r²SCAN+rVV10": 0.01}}, {"quantity": "reaction energy", "definition": "The energy of the path's end less that of the reactants apart. It's negative where the step releases energy. The product is the minimum in which this path ends, and may not be the lowest.", "eV": {"r²SCAN+rVV10": -5.77, "HSE06-D3(BJ)": -5.42, "rev-vdW-DF2": -5.5, "RPBE": -4.73}, "agreement": "The slab's 3 methods with dispersion agree on the sign, and span 0.35 eV, or 6% of r²SCAN+rVV10's value. RPBE, without dispersion, has the same sign as r²SCAN+rVV10.", "zero_point_term_to_add_eV": {"r²SCAN+rVV10": 0.05}}], "rate_constants": {"about": "log₁₀ of rates in s⁻¹ over one saddle at one site, by harmonic transition-state theory. Each takes its method's energies, and r²SCAN+rVV10's quantum vibrations of the atoms that the zero-point terms cover, with those under 50 cm⁻¹ raised to that. The spread is that of the methods with dispersion. It isn't the whole error, since tunnelling, other paths, anharmonic motion and the other atoms' entropy are left out. None is given where a barrier is too low for the theory, or from a molecule that the method binds by under 3kT. They haven't been checked against measurements, and aren't rates of growth or etching.", "tables": [{"of": "From the gas over the saddle. It's for a free site and an ideal gas at 1 Torr, and holds while adsorbed molecules mostly desorb again. None is given where they would mostly fill the site.", "rates": [{"celsius": 25, "log10_per_second": {"r²SCAN+rVV10": null, "HSE06-D3(BJ)": 2.4, "rev-vdW-DF2": null, "RPBE": -0.6}}, {"celsius": 250, "log10_per_second": {"r²SCAN+rVV10": null, "HSE06-D3(BJ)": 2.9, "rev-vdW-DF2": null, "RPBE": 1.2}}, {"celsius": 600, "log10_per_second": {"r²SCAN+rVV10": null, "HSE06-D3(BJ)": 3.3, "rev-vdW-DF2": 4.6, "RPBE": 2.3}}]}, {"of": "Backwards from the path's end over the saddle. ", "rates": [{"celsius": 25, "log10_per_second": {"r²SCAN+rVV10": -79.1, "HSE06-D3(BJ)": -77.6, "rev-vdW-DF2": -75.2, "RPBE": -68.9}, "spread_in_decades": 3.9}, {"celsius": 250, "log10_per_second": {"r²SCAN+rVV10": -38.9, "HSE06-D3(BJ)": -38.0, "rev-vdW-DF2": -36.7, "RPBE": -33.1}, "spread_in_decades": 2.2}, {"celsius": 600, "log10_per_second": {"r²SCAN+rVV10": -17.5, "HSE06-D3(BJ)": -17.0, "rev-vdW-DF2": -16.2, "RPBE": -14.0}, "spread_in_decades": 1.3}]}]}, "notes": ["Where two minima follow each other on the path, the saddle between them wasn't located. They can differ in conformation or in bonding.", "In the potential, 8 of the 10 paths that were found reached the product with no saddle.", "HSE06-D3(BJ)'s values, and any that build on them, are less sure for intermediate 1 and the saddle, where r²SCAN+rVV10's gap is under 0.3 eV, since exact exchange on so few k-points can open a false gap."], "states": {"about": "All of these are r²SCAN+rVV10's, unless a key names another method. An atom's number is its place in the cell, and a bonded neighbour is any atom within about 1.3 times the sum of the covalent radii, which at a saddle can be a mere contact. Energies count from the surface before the step, with any arriving gas far away. An imaginary wavenumber is from DFT's curvature along a direction that the optimiser's model gave, so its size is roughly a lower limit. A slab's gap and edges are those of the whole thin slab at its k-points, surface states and underside included, so they aren't the material's own. Those points omit Γ, so they can overstate even the slab's gap, and serve only to compare states. Where a molecule has no bound empty level, its LUMO is a state of its box. The dipole is the whole cell's, and is positive where its positive end is on top. Bader's charges are left out where their basins were doubtful, and on a slab with covalent bonds between like atoms, where their signs can mislead. Hirshfeld's are on another scale, and are usually several times smaller. ", "in_order": [{"state": "the surface before the step", "is": "a minimum", "bonded_neighbours_Å": {"Si41": "Si49 2.33, Si50 2.33, Si37 2.34, Si34 2.34"}, "hirshfeld_charges_e": {"Si41": -0.01}, "gap_eV": {"r²SCAN+rVV10": 1.41, "HSE06-D3(BJ)": 1.87}, "band_edges_from_the_vacuum_eV": {"r²SCAN+rVV10": {"highest_filled": -6.62, "lowest_empty": -5.21}, "HSE06-D3(BJ)": {"highest_filled": -6.98, "lowest_empty": -5.11}}, "dipole_e_Å": -1.01}, {"state": "the arriving gas", "is": "a molecule of F₂", "lengths_Å": {"F81–F82": 1.4}, "bonded_neighbours_Å": {"F81": "F82 1.40", "F82": "F81 1.40"}, "hirshfeld_charges_e": {"F81": 0.0, "F82": 0.0}, "homo_lumo_gap_eV": {"r²SCAN+rVV10": 4.66, "HSE06-D3(BJ)": 7.13}}, {"state": "the path's start", "is": "a minimum", "energy_eV": -0.13, "lengths_Å": {"F81–F82": 1.4, "Si41–F81": 4.15}}, {"state": "intermediate 1", "is": "a minimum", "energy_eV": -0.22, "lengths_Å": {"F81–F82": 1.42, "Si41–F81": 3.0}, "bonded_neighbours_Å": {"Si41": "Si50 2.34, Si49 2.34, Si37 2.34, Si34 2.35", "F81": "F82 1.42", "F82": "F81 1.42"}, "hirshfeld_charges_e": {"Si41": -0.02, "F81": 0.03, "F82": 0.03}, "gap_eV": {"r²SCAN+rVV10": 0.29, "HSE06-D3(BJ)": 1.4}, "dipole_e_Å": -0.99}, {"state": "the saddle", "is": "a saddle", "energy_eV": -0.22, "lengths_Å": {"F81–F82": 1.44, "Si41–F81": 2.85}, "bonded_neighbours_Å": {"Si41": "Si50 2.34, Si49 2.34, Si34 2.35, Si37 2.36", "F81": "F82 1.44", "F82": "F81 1.44"}, "hirshfeld_charges_e": {"Si41": -0.02, "F81": 0.02, "F82": 0.02}, "gap_eV": {"r²SCAN+rVV10": 0.26, "HSE06-D3(BJ)": 1.23}, "dipole_e_Å": -1.02}, {"state": "the path's end", "is": "a minimum", "energy_eV": -5.77, "lengths_Å": {"F81–F82": 2.56, "Si41–F81": 1.86}, "bonded_neighbours_Å": {"Si41": "F81 1.86, Si37 2.31, Si34 2.32, Si50 2.32", "F81": "Si49 1.72, Si41 1.86", "F82": "Si46 1.68"}, "hirshfeld_charges_e": {"Si41": 0.14, "F81": -0.06, "F82": -0.21}, "gap_eV": {"r²SCAN+rVV10": 1.24, "HSE06-D3(BJ)": 1.66}, "dipole_e_Å": -1.01, "other_bonds_since_the_reactants": "Si46–F82 and Si49–F81 formed, and Si41–Si49 parted"}]}, "structures": {"about": "Positions in Å of the reacting groups and the atoms that hold them, with the vacuum along +z. The minima and saddles are r²SCAN+rVV10's. The slab is periodic in its plane, so two bonded atoms may be printed a cell apart.", "the path's start": "Si34 2.66 7.99 12.51; Si37 5.32 5.33 12.33; Si41 4.03 6.61 13.82; Si46 1.29 9.37 13.80; Si49 3.14 4.83 15.03; Si50 5.80 7.52 15.04; F81 2.73 7.39 17.68; F82 2.89 8.58 18.41", "the saddle": "Si34 2.67 7.99 12.53; Si37 5.32 5.33 12.34; Si41 4.04 6.61 13.85; Si46 1.28 9.37 13.81; Si49 3.15 4.81 15.05; Si50 5.84 7.51 15.05; F81 2.77 7.84 16.08; F82 2.59 8.08 17.48", "the path's end": "Si34 2.62 8.06 12.50; Si37 5.32 5.25 12.32; Si41 4.24 6.83 13.62; Si46 1.54 9.14 14.32; Si49 3.01 4.34 15.29; Si50 5.93 7.61 15.01; F81 3.44 5.99 15.07; F82 2.47 8.32 15.46"}, "notes_on_the_results": {"doubts": ["By the path's end, Si41–Si49 parted too. The search didn't ask for that, and the energies include it."]}, "run_times": ["r²SCAN+rVV10 relaxation in VASP, with the learned potential PET-MAD choosing the steps (80 atoms): 854 s on 16 vCPUs (AMD EPYC).", "r²SCAN+rVV10 single point in VASP, after a rough start in RPBE, 14 runs (80 to 82 atoms): 201 to 5,195 s each on 32 vCPUs (AMD EPYC, Intel Xeon).", "search for the step's paths with the learned potential PET-MAD and D3(BJ), 2 runs (82 atoms): 682 to 5,423 s each on 16 vCPUs (AMD EPYC).", "starts for a second search with the learned potential PET-MAD and D3(BJ), 2 runs (82 atoms): 210 to 263 s each on 8 vCPUs (AMD EPYC).", "searches for saddles and their ends with a learned potential, and not DFT, 2 runs (82 atoms): 147 to 167 s each on one shared H100.", "r²SCAN+rVV10 relaxation in VASP, with the learned potential PET-MAD choosing the steps, 9 runs (80 to 82 atoms): 285 to 5,003 s each on 32 vCPUs (AMD EPYC, Intel Xeon).", "r²SCAN+rVV10 relaxation of a molecule in VASP, with the learned potential PET-MAD choosing the steps (2 atoms): 123 s on 8 vCPUs (AMD EPYC).", "r²SCAN+rVV10 single point of a molecule in VASP, after a rough start in RPBE (2 atoms): 95 s on 8 vCPUs (AMD EPYC).", "r²SCAN+rVV10 search for saddles and their ends in VASP, with the learned potential PET-MAD choosing the steps, 2 runs (82 atoms): 47,912 to 53,504 s each on 32 vCPUs (AMD EPYC).", "search for the lowest product with the learned potential PET-MAD and D3(BJ) (82 atoms): 189 s on 16 vCPUs (AMD EPYC).", "rev-vdW-DF2 single point of a molecule in VASP, after a rough start in RPBE (2 atoms): 82 s on 8 vCPUs (AMD EPYC).", "RPBE single point of a molecule in VASP, after a rough start in RPBE (2 atoms): 48 s on 8 vCPUs (AMD EPYC).", "HSE06-D3(BJ) single point of a molecule in VASP, after a rough start in RPBE (2 atoms): 30 s on 8 vCPUs (AMD EPYC).", "rev-vdW-DF2 single point in VASP, after a rough start in RPBE, 7 runs (80 to 82 atoms): 218 to 4,750 s each on 16 vCPUs (Intel Xeon).", "RPBE single point in VASP, after a rough start in RPBE, 7 runs (80 to 82 atoms): 119 to 2,633 s each on 16 vCPUs (AMD EPYC, Intel Xeon).", "HSE06-D3(BJ) single point in VASP, after a rough start in RPBE, 7 runs (80 to 82 atoms): 495 to 1,153 s each on 32 vCPUs (AMD EPYC).", "r²SCAN+rVV10 force constants by finite differences in VASP, 7 runs (80 to 82 atoms): 2,295 to 5,731 s each on 32 vCPUs (AMD EPYC, Intel Xeon).", "r²SCAN+rVV10 force constants by finite differences in VASP (2 atoms): 323 s on 8 vCPUs (AMD EPYC).", "search for open lines to the bond with the learned potential PET-MAD and D3(BJ) (82 atoms): 272 s on 16 vCPUs (Intel Xeon).", "search for an intact product with the learned potential PET-MAD and D3(BJ) (82 atoms): 205 s on 16 vCPUs (Intel Xeon)."]}